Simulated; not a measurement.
{"formula": "Ca4SiN4", "space_group": "P2_1/c", "property": "point defect", "of": {"defect": "O on N's site", "site": ["N", "4e", 0.0941, 0.7458, 0.5114]}, "method": {"name": "HSE06 supercell at one k-point, with the atoms held where r²SCAN left them after a search in PBEsol, and corrected for its size", "program": "VASP 6.6.1, with our DFT code for the band gap and the permittivities, and pydefect 0.10.1 for the correction"}, "notes": ["Only the nearest neighbours are listed, so longer bonds may be left out.", "The remaining notes are on the crystal's structure and ground state.", "The gap in r²SCAN is typically 20 to 30% too narrow, by our tests."], "caution": "Some of these results are doubtful; see the notes after them.", "values": {"host_band_gap_eV": 2.46, "stable_charges": [1, 0], "further_charges_may_be_stable": true, "transition_levels": [{"charges": "+1/0", "above_valence_band_eV": null, "below_conduction_band_eV": null}]}, "structure": {"cell": {"a": 9.138, "b": 5.958, "c": 10.952, "beta": 116.29}, "sites": [["Ca", "4e", 0.0459, 0.0805, 0.3787], ["Ca", "4e", 0.149, 0.0776, 0.154], ["Ca", "4e", 0.3548, 0.6514, 0.2317], ["Ca", "4e", 0.4194, 0.244, 0.4563], ["Si", "4e", 0.233, 0.6464, 0.4516], ["N", "4e", 0.0941, 0.7458, 0.5114], ["N", "4e", 0.1626, 0.0684, 0.8256], ["N", "4e", 0.3001, 0.621, 0.8885], ["N", "4e", 0.3984, 0.5306, 0.6047]], "relaxed_in": "r²SCAN", "starting_structure": "a measured one from the Crystallography Open Database"}, "ground_state": {"method": "r²SCAN", "program": "our DFT code", "energy_above_hull_meV_per_atom": 0, "magnetic_order": "none"}, "notes_on_the_results": {"notes": ["Charges from +1 to −1 were calculated, in a supercell of 72 atoms whose images lie 10.9 Å apart. There, at one mean-value k-point, away from Γ, VASP relaxed eleven defect structures with PBEsol, and then, with r²SCAN, the best at each charge that the defect held. A relaxation stops, often at its first step in the second functional, once it is predicted to gain under 4 meV more in the first or 8 meV in the second, and that gain is counted. One that runs out of steps may have up to 50 meV left. The size correction (after Kumagai and Oba) uses a static permittivity of 13.2 to 17.7 by axis. Of three sites it is on the one that is lowest at a charge of +1, by 0.06 and 0.13 eV in PBEsol. Its other charges were started only there, and on another site its levels may differ. Of the four sites that N has, only three were calculated.", "VASP then ran HSE06 on two of the defect's structures and on the perfect cell, with the atoms held. Those are the states that were stable in r²SCAN or might become so, and the hybrid hasn't tested any other charge. The valence-band top is the perfect cell's highest level, moved by r²SCAN's step from its k-point to the true top, and the gap of 2.5 eV is HSE06's by our DFT code.", "As the Fermi level rises through the gap, the defect's charge goes from +1 to 0. (+1/0) isn't settled: at a charge of 0, the search for a trapped electron found only one that has at most a quarter of its orbital on any one atom, and whose depth this method can't give. It isn't known whether the defect can turn negative.", "Counting from the valence-band top, the study from r²SCAN's energies, in the same gap, has (+1/0) not settled.", "At a charge of +1, it has 1 Si at 1.76 Å and 5 Ca at 2.42 to 2.69 Å, where N had 1 Si at 1.77 Å and 5 Ca at 2.35 to 2.60 Å.", "In HSE06 some of the charge is in a band at a charge of 0, so that state is left out.", "At a charge of −1 the extra electrons spread widely from each of the search's usual starting structures that settled in PBEsol, whose conduction band lies too low. So three distorted starting structures were relaxed again at a k-point where that band lies 0.34 eV higher. None gave a settled structure with those electrons localised in the gap. A DX centre isn't ruled out.", "These further numbers aren't settled. A state at a charge of 0 isn't counted, since some of the charge is in a band. If it is counted, then by HSE06's own states, at +1 and 0, (+1/0) lies 0.06 eV below the conduction-band bottom. The energy of an electron in a wide orbital depends on the cell. At its one k-point, the perfect crystal's lowest empty level lies 0.32 eV above the conduction-band bottom, and the electron gains up to 0.12 eV by exchange with itself.", "HSE06 often makes so wide a gap too narrow, by a few tenths of an eV or, in the widest, by over 2 eV, so levels may lie further from one edge or both than is given, and one just inside the true gap may be missed.", "The remaining notes are on the crystal's structure and ground state.", "Learned potentials relaxed some other structures of this formula and put them higher, and DFT didn't calculate them, so one may still be lower."], "on_the_method": {"known_error": "Twenty donors' levels were 0.13 eV from measured ones on average, but the eight deeper than 0.1 eV were 0.3 off and the worst 1.2."}}, "run_times": {"this_property": ["Our DFT code, r²SCAN single point (36 atoms, 24 k-points): 13 s on 4 vCPUs (Intel Xeon 6975P-C).", "Our DFT code, HSE06 single point (36 atoms, 24 k-points): 2.1 min on 32 vCPUs (AMD EPYC).", "Our DFT code, r²SCAN single point with band energies (36 atoms, 50 k-points, bands at 4 k-points): 9 s on 16 vCPUs (AMD EPYC).", "Our DFT code, r²SCAN DFPT Γ-point phonons, permittivity and Born charges with their ground state (36 atoms, 36 k-points, further k-points of its own for the field's response): 1.9 min on 16 vCPUs (AMD EPYC).", "pydefect, finite-size charge corrections, 14 runs: 2 to 3 s each on 4 vCPUs, summing to 32 s.", "Its runs, timed or not, include those on the perfect crystal, and the semilocal search for the defect's structures."]}}